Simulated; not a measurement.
{"formula": "TiPt4Zn3", "space_group": "Pmma", "property": "orbital make-up of the electronic states", "method": {"name": "r²SCAN, with Löwdin's projections of the states", "program": "our DFT code", "known_error": "In our tests on 61 crystals, our DFT code and VASP agreed within 0.05 eV on a centre and 1 point on a share nine times in ten, but another choice of orbitals often changes a share by 10 to 60% of itself, and typically moves a centre by 0.1 eV, or by 0.3 for an early metal's d and 0.7 for a metal's p."}, "notes": ["Our DFT code projects the states on free atoms' orbitals, made orthogonal by Löwdin's method, and our own script averages over energy, so counts and shares are approximate.", "A shell's centre is the mean energy of the middle 80% of its filled states, over all its element's atoms, and its marks are the means around their 10% and 90% points. Its count includes its share of the bonds, so a formally empty shell has one too.", "In our tests against measurement (in arXiv:1505.05245 and arXiv:2007.11150), r²SCAN put the d states of Zn and Cd 1.6 to 3.2 eV too high.", "Energies are from the Fermi level, and states are counted down to −12 eV, or −17 for Ti 3d and Zn 3d. A shell may have gaps between its marks, so its centre is a mean and needn't be a level. Weight in a distant band can pull a mark far out, and the centre too.", "Densities of states are of both spins, and are converged to about 5%, except beside narrow peaks and in dips. Those at the Fermi level are averaged over about 0.1 eV, so beside a steep edge they take in its tail.", "The rest of the states lies in shells that aren't named, such as most elements' outer s, or in no orbital, as between the atoms. Most metals' empty p shells aren't projected on, so their neighbours' counts and shares take in part of that weight.", "These states are calculated without spin–orbit coupling, which would split Pt 5d."], "structure": {"cell": {"a": 8.975, "b": 5.642, "c": 4.582}, "sites": [["Ti", "2a", 0, 0, 0], ["Pt", "4h", 0, 0.252, 0.5], ["Pt", "4k", 0.25, 0.253, 0.0933], ["Zn", "2b", 0, 0.5, 0], ["Zn", "2e", 0.25, 0, 0.5919], ["Zn", "2f", 0.25, 0.5, 0.5934]], "relaxed_in": "r²SCAN", "starting_structure": "a calculated one from the Alexandria database"}, "values": {"filled_shells": {"Ti 3d": {"electrons_per_atom": 2.9, "centre_eV": -2.89, "lower_mark_eV": -5.9, "upper_mark_eV": -0.4}, "Pt 5d": {"electrons_per_atom": 9.2, "centre_eV": -3.71, "lower_mark_eV": -6.1, "upper_mark_eV": -1.8}, "Zn 3d": {"electrons_per_atom": 10.0, "centre_eV": -7.53, "lower_mark_eV": -7.9, "upper_mark_eV": -6.4}}, "states_at_the_fermi_level_per_eV_per_atom": 0.28, "mean_states_per_eV_per_atom_in_ranges_from_the_fermi_level": {"−1.5 to 0 eV": 0.39, "−0.3 to 0 eV": 0.27, "0 to 0.3 eV": 0.31, "0 to 1.5 eV": 0.51}, "shares_at_the_fermi_level_percent": {"Ti 3d": 35, "Pt 5d": 27, "Zn 3d": 1, "the rest": 37}, "states_at_the_fermi_level_per_eV_per_atom_of_its_element": {"Ti 3d": 0.79, "Pt 5d": 0.15, "Zn 3d": 0.007}}, "ground_state": {"method": "r²SCAN", "program": "our DFT code", "energy_above_hull_meV_per_atom": 12, "magnetic_order": "none"}, "notes_on_the_results": {"notes": ["Within 1.5 eV of the Fermi level the density of states, per eV and atom and averaged over about 0.1 eV, is highest (0.92) at the upper end of that range. Within 1.5 eV of the Fermi level it is lowest (0.27) at −0.20 eV."]}, "run_times": {"this_property": ["Our DFT code, r²SCAN single point with density of states (16 atoms, 224 k-points, 1,344-point k-mesh for the density of states): 49 s on 16 vCPUs (AMD EPYC)."]}}